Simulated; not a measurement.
{"material": "amorphous InGaZnO₄", "defect": "Ta in place of In", "method": "These results are calculated by density functional theory, in the hybrid HSE06 unless a key names another functional. The film is modelled by 6 periodic cells, with no surface, which were chosen from 8 for a low energy and a wide gap. First the learned potential PET-MAD-S 1.6 quenched them from the melt at about 60 K/ps, with springs to keep hot anions from pairing. r²SCAN then aged each by keeping whichever of over 100 local disturbances lowered it, and r²SCAN+rVV10 relaxed it to zero stress. Plain r²SCAN then relaxed its atoms once more. Each site is a random In atom of a cell. The film only relaxes about the defect, and isn't melted or annealed with it, so an impurity that was there during growth may be bonded otherwise. Our plane-wave PAW DFT code relaxed each charge at fixed volume and spin, first in r²SCAN (500 eV) from distorted starts and from the neighbouring charges' structures, and then in HSE06 (450 eV) from the best of those, at the k-point (¼, ¼, ¼), with Γ too for the band edges. Spin–orbit coupling and zero-point motion are left out. Charged cells have Kumagai and Oba's correction, and vertical levels that of Gake et al., both in our own code, with the film's dielectric constants from perturbation theory in r²SCAN, at Γ in one to three of its cells. A carrier that is trapped away from the defect gets a point charge of its own, even in a neutral cell. Where such a neutral has one pair and no spin, the defect's point charge is shifted by the dipole of the ions' moves. With a distant carrier the correction is rough, and can be off by more than the error stated below.", "known_error": "In our tests, mostly on vacancies, H and main-group guests in oxides and nitrides, a site's thermodynamic level in HSE06 moved by 0.05 eV in VASP at the same structures (root mean square), by 0.2 in a cell four times as large, and by 0.2 with 60% more starts, which moved a mean of six sites by 0.1. Most hardly moved, and a few by 1 eV or more. Those starts moved HSE06's vertical levels by 0.4 eV, and formation energies in both HSE06 and r²SCAN by 0.2, apart from two sites in Si₃N₄. Where we compared them, HSE06's gaps of such cells lay from about 1.5 eV under measured ones (SiO₂ and AlN) to about 1 over (Nb₂O₅), so whether a level near an edge is in a real film's gap isn't settled.", "check_against_measurements": "In HSE06, eleven vertical levels in amorphous oxides were 0.9 eV from measured absorption, photoemission and detrapping energies (root mean square), which misses our bar of 0.6, though an absorption also has the attraction that these leave out. The error in a change was 1.2 eV, against 2.1 for predicting none. HSE06's thermodynamic levels in two silicate glasses failed against redox potentials in melts: under 80% of pairs were in order, and changes were worse than predicting none. A melt compensates each charge and these cells don't, and the errors follow the defect's charge, by about 1 eV for each unit.", "definitions": "A level is the Fermi level at which two relaxed charges are equal in energy, whatever barrier lies between them. A vertical level keeps the atoms of its first charge, and has no attraction between electron and hole. Each method's edges are its own highest filled and lowest empty levels of the same cell with nothing added. They can be tail states, and they and the film's own traps can lie on the miscoordinated atoms that a fast quench leaves. U is the level at which a charge gains an electron less that at which it loses one. It is given only at sites where every carrier is on or beside the defect, and the spin on the Ta changes in both steps with no bond between anions made or broken, so its mean needn't be the difference of the mean levels. A carrier counts as spread if under about half of it lies in a sphere of 15 atoms' volume. So small a cell can't hold a shallow, hydrogen-like state. A state with no unpaired electron is spin-restricted. Each method has its own state of each charge, which is the lowest that it found before any correction, except that one with a spread carrier has to be 0.7 eV lower to count, and one with a carrier trapped elsewhere 0.5 eV. Charges that weren't tried can be lower, as the film itself can trap further carriers. A bond is any contact within 0.45 Å of the covalent radii's sum that no third atom bridges at over 80°. But two cations, or two anions, that have two N or O neighbours in common count as bonded only if they share a filled orbital near the gap. Formation energies have the Fermi level at the method's own valence edge, and exchange atoms with bcc Ta and tetragonal In. They leave out what the glass itself gained, where undoing the defect shows a gain. If the Ta held all the change, its formal valence would be the charge plus 3. An atom's spin or share is that in its Voronoi cell. Where a state lists contacts between the film's cations, two that have an N or O neighbour in common appear only if they share a filled orbital near the gap. A real bond can be missing from that list.", "charges_tried": ["+2", "+1", "0", "−1"], "site": "6 of 6", "place_angstrom": [10.63, 9.72, 3.07], "bonds_of_the_In_that_was_there_in_r2scan": "O at 2.04, O at 2.06, O at 2.08, O at 2.20, O at 2.29 Å", "the_host_cells_atoms_by_number_of_bonds_in_r2scan": {"Ga": {"4": 10, "5": 4, "6": 1}, "In": {"5": 8, "6": 7}, "O": {"3": 29, "4": 31}, "Zn": {"3": 1, "4": 10, "5": 4}}, "structure_before_relaxing_made_from_the_r2scan_host": {"lattice_angstrom": [[10.852, 0.009, 0.116], [0.005, 11.096, 0.023], [0.115, 0.02, 10.898]], "positions_angstrom": {"Ga1": [1.98, 8.16, 0.97], "Ga2": [5.51, 4.21, 3.62], "Ga3": [10.78, 1.68, 2.45], "Ga4": [3.16, 4.22, 8.77], "Ga5": [2.85, 0.72, 4.8], "Ga6": [7.01, 8.14, 6.9], "Ga7": [9.15, 3.21, 10.74], "Ga8": [-0.01, 5.17, 2.72], "Ga9": [3.76, 7.09, 9.47], "Ga10": [5.55, 5.18, 7.57], "Ga11": [4.86, 7.73, 2.02], "Ga12": [4.9, 6.99, 5.09], "Ga13": [1.64, 10.48, 9.37], "Ga14": [3.97, 1.52, 7.95], "Ga15": [0.06, 2.41, 5.04], "In16": [0.74, 5.44, 10.12], "In17": [9.33, 0.13, 10.84], "In18": [3.83, 9.48, 6.91], "In19": [6.89, 8.58, 10.39], "In20": [1.81, 6.89, 6.87], "In21": [9.7, 8.4, 8.48], "In22": [9.42, 7.43, 0.89], "In23": [0.25, 2.29, 8.01], "In24": [7.03, 9.74, 2.78], "In25": [8.84, 0.07, 5.67], "In26": [7.78, 1.88, 2.81], "In27": [2.65, 11.22, 1.82], "In28": [6.36, 1.34, 10.68], "In29": [6.59, 5.05, 0.94], "O30": [7.24, 0.03, 4.24], "O31": [2.4, 2.44, 8.46], "O32": [6.36, 2.83, 1.26], "O33": [9.89, 6.07, 4.13], "O34": [5.69, 9.21, 1.35], "O35": [6.45, 10.56, 9.72], "O36": [4.61, 5.48, 9.2], "O37": [4.25, 0.77, 0.54], "O38": [7.52, 0.29, 1.38], "O39": [4.84, 8.38, 10.06], "O40": [3.23, 7.75, 5.34], "O41": [2.32, 6.85, 10.66], "O42": [8.4, 1.73, 9.76], "O43": [2.53, 4.11, 10.57], "O44": [-0.14, 0.96, 6.41], "O45": [4.26, 1.05, 6.19], "O46": [8.71, 8.5, 2.8], "O47": [10.74, 3.49, 9.83], "O48": [7.59, 7.55, 8.59], "O49": [2.96, 8.03, 8.11], "O50": [9.97, 6.67, 9.68], "O51": [7.92, 4.44, 10.33], "O52": [2.38, 10.36, 5.8], "O53": [7.41, 1.24, 6.77], "O54": [4.79, 6.08, 1.21], "O55": [9.07, 9.21, 10.45], "O56": [1.63, 5.49, 5.31], "O57": [1.62, 2.02, 1.53], "O58": [10.26, 9.62, 5.09], "O59": [10.41, 0.04, 1.59], "O60": [4.02, 0.57, 3.37], "O61": [1.85, 5.41, 2.53], "O62": [0.33, 8.14, 1.71], "O63": [2.05, 2.44, 4.96], "O64": [2.31, 9.88, 11.06], "O65": [9.35, 2.55, 1.52], "O66": [4.03, 3.65, 2.54], "O67": [5.84, 9.59, 6.77], "O68": [3.09, 8.12, 2.42], "O69": [3.36, 10.88, 8.65], "O70": [6.24, 2.58, 4.07], "O71": [5.53, 6.85, 6.8], "O72": [7.85, 7.39, 5.49], "O73": [10.42, 3.55, 6.54], "O74": [10.58, 7.14, 6.85], "O75": [5.79, 7.75, 3.66], "O76": [4.19, 3.95, 7.16], "O77": [1.3, 11.23, 3.43], "O78": [8.48, 9.68, 7.24], "O79": [10.24, 5.44, 1.14], "O80": [9.61, 1.44, 4.08], "O81": [7.25, 4.56, 7.67], "O82": [7.41, 6.98, 0.69], "O83": [0.5, 0.83, 9.68], "O84": [4.46, 5.23, 4.71], "O85": [0.61, 9.52, 8.22], "O86": [7.01, 5.08, 3.0], "O87": [1.76, 5.32, 8.25], "O88": [5.48, 2.07, 8.86], "O89": [0.21, 3.41, 3.37], "Zn90": [6.93, 10.81, 7.91], "Zn91": [4.45, 10.25, 10.31], "Zn92": [3.23, 5.01, 1.14], "Zn93": [7.74, 6.73, 3.68], "Zn94": [10.51, 5.32, 5.87], "Zn95": [1.59, 2.38, 10.54], "Zn96": [7.19, 2.69, 8.01], "Zn97": [9.67, 7.8, 5.23], "Zn98": [2.2, 3.36, 3.05], "Zn99": [2.99, 4.13, 5.66], "Zn100": [5.96, 1.13, 5.34], "Zn101": [0.63, 10.22, 6.4], "Zn102": [4.82, 1.91, 2.2], "Zn103": [8.26, 5.74, 8.96], "Zn104": [2.43, 6.71, 3.83], "Ta105": [10.63, 9.72, 3.07]}}, "gap_in_hse06_ev": 2.77, "gap_in_r2scan_ev": 1.54, "levels": [{"charges": "+2/+1", "above_valence_edge_in_hse06_ev": null, "below_conduction_edge_in_hse06_ev": null, "notes_on_hse06": ["Here there is no value, as a carrier is spread over the cell at charge +1."]}, {"charges": "+1/0", "above_valence_edge_in_hse06_ev": null, "below_conduction_edge_in_hse06_ev": null, "notes_on_hse06": ["Here there is no value, as a carrier is spread over the cell at charge +1."]}, {"charges": "0/−1", "above_valence_edge_in_hse06_ev": null, "below_conduction_edge_in_hse06_ev": null, "notes_on_hse06": ["Here there is no value, as a carrier is spread over the cell at charge −1."]}, {"charges": "+2/0", "above_valence_edge_in_hse06_ev": 3.04, "below_conduction_edge_in_hse06_ev": -0.27, "above_valence_edge_in_r2scan_ev": 2.12, "notes_on_hse06": ["Here it lies above the conduction edge, so charge 0 is at best metastable.", "Here a carrier lies mainly on the film's atoms beyond the defect's first neighbours at charge 0, in a trap that the film has anyway or that the defect made."]}], "states_in_hse06": [{"charge": "+2", "unpaired_electrons": 0, "lowest_of_the_charges_tried_at_fermi_levels": "throughout the gap", "formation_energy_in_r2scan_ev": -7.21, "correction_included_in_hse06_ev": 0.61, "bonds_of_the_added_Ta": "O at 1.83, O at 1.87, O at 1.95, O at 1.97, O at 2.01 Å", "unpaired_electrons_tried_in_either_method": [0], "starts": {"HSE06": 1, "r²SCAN": 6}, "largest_force_ev_per_angstrom": 0.018, "relaxed_positions_of_atoms_that_moved_over_0.15_angstrom": {"Ga3": [10.64, 1.88, 2.46], "Ga5": [3.13, 0.89, 4.97], "In26": [7.64, 1.85, 2.74], "O45": [4.41, 1.17, 6.27], "O46": [8.85, 8.7, 2.7], "O52": [2.46, 10.5, 5.77], "O57": [1.53, 1.84, 1.68], "O58": [10.33, 9.66, 4.88], "O59": [10.25, 0.05, 1.78], "O68": [3.15, 7.97, 2.39], "O77": [1.5, 10.12, 3.07], "O80": [9.82, 1.37, 4.11], "Zn93": [7.73, 6.46, 3.88], "Zn100": [6.11, 1.24, 5.4], "Zn102": [4.71, 1.97, 2.08], "Ta105": [10.59, 9.68, 2.93]}}, {"charge": "+1", "unpaired_electrons": 1, "carriers": "some spread over the cell", "bonds_of_the_added_Ta": "O at 1.83, O at 1.87, O at 1.95, O at 1.97, O at 2.02 Å", "atoms_with_most_spin": [{"atom": "In17", "spin": 0.04, "from_the_added_atom_angstrom": 3.6, "bonds": "O at 2.06, O at 2.14, O at 2.14, O at 2.21, O at 2.31 Å"}], "unpaired_electrons_tried_in_either_method": [1], "starts": {"HSE06": 3, "r²SCAN": 8}, "largest_force_ev_per_angstrom": 0.016, "relaxed_positions_of_atoms_that_moved_over_0.15_angstrom": {"Ga3": [10.63, 1.88, 2.46], "Ga5": [3.12, 0.9, 4.98], "O45": [4.41, 1.17, 6.28], "O46": [8.84, 8.69, 2.71], "O52": [2.45, 10.51, 5.77], "O57": [1.52, 1.84, 1.68], "O58": [10.32, 9.66, 4.88], "O59": [10.24, 0.04, 1.8], "O68": [3.15, 7.97, 2.4], "O77": [1.49, 10.11, 3.07], "O80": [9.78, 1.39, 4.11], "Zn93": [7.72, 6.5, 3.86], "Zn100": [6.1, 1.25, 5.41], "Ta105": [10.59, 9.67, 2.93]}}, {"charge": "0", "unpaired_electrons": 0, "carriers": "some trapped elsewhere in the film", "formation_energy_in_r2scan_ev": -2.98, "correction_included_in_hse06_ev": 0.03, "bonds_of_the_added_Ta": "O at 1.83, O at 1.87, O at 1.99, O at 2.02, O at 2.03, O at 2.36 Å", "shortest_new_or_shortened_unbridged_contacts_between_the_films_cations": ["Ga3–In26 at 2.77 Å"], "trapped_pairs": [{"what": "a pair of electrons", "mainly_on": [{"atom": "In26", "share": 0.39, "from_the_added_atom_angstrom": 4.8, "bonds": "O at 2.17, O at 2.24, O at 2.48, Ga at 2.77 Å"}]}], "other_minima": [{"uncorrected_energy_over_this_in_hse06_ev": 0.22, "unpaired_electrons": 0, "carriers": "some spread over the cell"}], "unpaired_electrons_tried_in_either_method": [0, 2], "starts": {"HSE06": 3, "r²SCAN": 10}, "largest_force_ev_per_angstrom": 0.022, "relaxed_positions_of_atoms_that_moved_over_0.15_angstrom": {"Ga2": [5.24, 4.28, 3.49], "Ga3": [10.39, 1.82, 2.42], "Ga5": [3.2, 0.89, 4.97], "Ga7": [9.11, 3.28, 10.4], "Ga15": [0.21, 2.24, 5.02], "In17": [9.39, 0.28, 10.77], "In24": [7.2, 10.06, 2.64], "In26": [7.77, 2.61, 2.83], "O31": [2.42, 2.46, 8.31], "O32": [6.32, 2.93, 1.15], "O34": [5.77, 9.25, 1.48], "O38": [7.58, 0.43, 1.17], "O39": [4.83, 8.31, 10.26], "O42": [8.31, 1.79, 9.59], "O43": [2.31, 4.0, 10.58], "O45": [4.49, 1.16, 6.27], "O46": [8.89, 8.83, 2.75], "O47": [10.49, 3.81, 9.32], "O51": [7.92, 4.6, 10.33], "O52": [2.48, 10.55, 5.82], "O57": [1.49, 1.77, 1.79], "O58": [10.39, 9.52, 5.0], "O59": [10.3, -0.02, 1.68], "O61": [1.74, 5.3, 2.55], "O65": [10.04, 2.38, 0.69], "O66": [3.9, 3.62, 2.38], "O68": [3.16, 7.88, 2.44], "O70": [5.93, 2.62, 3.97], "O73": [10.51, 3.46, 6.39], "O75": [5.82, 7.56, 3.73], "O77": [1.6, 9.98, 3.03], "O80": [10.36, 0.82, 4.05], "O84": [4.23, 5.32, 4.58], "O86": [6.92, 4.94, 3.0], "O89": [0.03, 3.36, 3.38], "Zn93": [7.59, 6.49, 3.9], "Zn95": [1.28, 2.36, 10.83], "Zn98": [2.09, 3.27, 2.98], "Zn100": [6.16, 1.25, 5.3]}}, {"charge": "−1", "unpaired_electrons": 1, "carriers": "some spread over the cell", "bonds_of_the_added_Ta": "O at 1.83, O at 1.87, O at 1.99, O at 2.02, O at 2.04, O at 2.34 Å", "shortest_new_or_shortened_unbridged_contacts_between_the_films_cations": ["Ga3–In26 at 2.74 Å"], "atoms_with_most_spin": [{"atom": "In23", "spin": 0.03, "from_the_added_atom_angstrom": 6.2, "bonds": "O at 2.06, O at 2.10, O at 2.14, O at 2.14, O at 2.27 Å"}], "unpaired_electrons_tried_in_either_method": [1, 3], "starts": {"HSE06": 2, "r²SCAN": 14}, "largest_force_ev_per_angstrom": 0.022, "relaxed_positions_of_atoms_that_moved_over_0.15_angstrom": {"Ga2": [5.25, 4.29, 3.5], "Ga3": [10.37, 1.83, 2.42], "Ga5": [3.21, 0.89, 4.97], "Ga7": [9.11, 3.29, 10.4], "Ga15": [0.21, 2.23, 5.02], "In17": [9.4, 0.27, 10.75], "In24": [7.21, 10.07, 2.63], "In26": [7.78, 2.62, 2.83], "O31": [2.43, 2.46, 8.3], "O32": [6.32, 2.93, 1.16], "O34": [5.77, 9.26, 1.48], "O38": [7.59, 0.43, 1.16], "O39": [4.83, 8.3, 10.28], "O42": [8.32, 1.8, 9.59], "O43": [2.32, 4.0, 10.58], "O45": [4.49, 1.17, 6.27], "O46": [8.9, 8.83, 2.76], "O47": [10.47, 3.83, 9.29], "O51": [7.92, 4.6, 10.32], "O52": [2.49, 10.55, 5.82], "O57": [1.49, 1.77, 1.8], "O58": [10.39, 9.52, 5.01], "O59": [10.29, -0.02, 1.68], "O61": [1.74, 5.3, 2.56], "O65": [10.07, 2.41, 0.68], "O66": [3.9, 3.62, 2.39], "O68": [3.16, 7.88, 2.44], "O70": [5.94, 2.63, 3.97], "O73": [10.5, 3.45, 6.39], "O75": [5.82, 7.57, 3.72], "O77": [1.6, 9.99, 3.03], "O80": [10.37, 0.82, 4.05], "O82": [7.4, 7.07, 0.83], "O84": [4.23, 5.32, 4.58], "O86": [6.93, 4.94, 3.0], "O89": [0.04, 3.36, 3.38], "Zn93": [7.6, 6.51, 3.88], "Zn95": [1.3, 2.35, 10.83], "Zn98": [2.09, 3.27, 2.98], "Zn100": [6.17, 1.25, 5.3]}}]}